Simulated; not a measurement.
{"material": "amorphous Ni₅₁Zr₄₉", "family": "amorphous metals", "design": {"base": "Ni", "second": "Zr", "second_percent": 49, "third": null, "third_percent": 0, "fourth": null, "fourth_percent": 0}, "nominal_atomic_percent": {"Ni": 51.0, "Zr": 49.0}, "method": "The learned potential PET-MAD-S 1.6 cooled 6 melts of about 100 atoms (starting temperature 1800 to 2000 K) at 14 to 16 K/ps, with its pressure corrected to DFT's, to 45% of their starting temperature, and then to 300 K in a few ps. r²SCAN then relaxed each glass's atoms and volume at 0 K. So fast a quench leaves more disorder than a real glass has, and the composition may really crystallise or unmix. VASP then calculated the cells in r²SCAN at one k-point, without spin. A cell counts as relaxed if no force is over 0.15 eV/Å. A learned potential proposes how the ions follow a strain, and directions in which it slides are pinned. That can leave one cell's modulus a fifth too high. The moduli are Voigt's averages, an upper bound. Neighbours are counted within the mean of their solid-angle shells, and their means are over the atoms. The mean bond length averages each kind of bond's median. In the list of neighbours alone, the pairs of Zr with any metal are instead counted up to the first minimum in each pair's radial distribution function, pooled over our metallic glasses: 3.74 Å for Ni–Zr and 4.18 Å for Zr–Zr. Those minima are broad, and cutoffs that were 0.1 Å shorter would lower the count around Zr by 2%. The longest of those pairs needn't touch. The solid-angle shells leave out a large atom's furthest neighbours, so the mean coordination number is under this list's average of 13.4, and the mean bond length is shorter than it would be over this list's pairs. Counts up to those minima weren't in the check against measurements. The formation energy is from the elements' crystals and molecules, whose runs had their own cutoff and k-meshes, with no correction.", "check_against_measurements": {"summary": "Against measurements on amorphous metals, this method's mean error, and its root-mean-square error in a change, were: density 3% high and 9% (31 cases); Young's modulus 9% low and 17% (58 cases, and 2 with no value). Over amorphous materials of all sorts, they were 1% high and 2% for 50 bond lengths, and 1% high and 13% for 53 coordination numbers. No formation energy or thermal conductivity was compared. Magnetisations were compared almost only for alloys rich in Fe, Co and Ni. The spins start parallel, so a dilute alloy can keep a moment here and really be no ferromagnet, as Co₄₅Y₅₅ did, with 0.12 T.", "properties": {"density": {"bar": "missed, with an error in a change of 9%, against a bar of 5.5% and 80% for predicting no change", "least_change_taken_as_resolved": "10%"}, "Young's modulus": {"bar": "missed, with an error in a change of 17% (20% among films), against a bar of 11% and 81% for predicting no change", "least_change_taken_as_resolved": "22%"}}}, "density_g_per_cm3": {"mean": 7.561, "standard_error": 0.007, "cells": 6}, "youngs_modulus_gpa": null, "mean_coordination": {"mean": 12.133, "standard_error": 0.06, "cells": 6}, "mean_bond_length_angstrom": {"mean": 2.857, "standard_error": 0.003, "cells": 6}, "formation_energy_ev_per_atom": {"mean": -0.309, "standard_error": 0.004, "cells": 6}, "reuss_lower_bound_on_youngs_modulus_gpa": null, "neighbours": {"Ni": {"Ni": {"number": 3.817, "median_distance_angstrom": 2.608}, "Zr": {"number": 7.111, "median_distance_angstrom": 2.741}}, "Zr": {"Ni": {"number": 7.401, "median_distance_angstrom": 2.741}, "Zr": {"number": 8.49, "median_distance_angstrom": 3.342}}}, "notes_on_the_results": {"why_null": "Values of youngs_modulus_gpa and reuss_lower_bound_on_youngs_modulus_gpa that aren't known to be sound are left out."}, "run_times": ["melt and quench on the learned potential PET-MAD-S 1.6 (with VASP's single points, to correct its pressure), 6 runs (100 atoms): 4,079 to 7,319 s each on 4 vCPUs (AMD EPYC, Intel Xeon).", "r²SCAN relaxation in VASP, 6 runs (100 atoms): 2,064 to 7,000 s each on 16 vCPUs (AMD EPYC, Intel Xeon).", "r²SCAN elastic constants in VASP, 6 runs (100 atoms): 2,163 to 2,684 s each on 16 vCPUs (AMD EPYC)."]}